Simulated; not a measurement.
{"formula": "SiSeS", "space_group": "Ima2", "property": "Seebeck coefficient against doping and temperature", "of": {"carriers": "holes"}, "method": {"name": "Boltzmann equation at a constant relaxation time, on r²SCAN's bands with spin–orbit coupling and without rVV10", "program": "The DFT code and BoltzTraP2 26.3.1", "known_error": "In our only tests with gaps over 1 eV in r²SCAN, on three oxides and TiCoSb, whose gaps reach 2.2 eV, it fell short of all 14 measured coefficients, typically by a third."}, "notes": ["BoltzTraP2 interpolated the bands from 186 k-points that symmetry leaves distinct, and misses further points near the edges by about 1 meV.", "Each mass is that of one parabolic band with as many holes and the same conductivity or Seebeck coefficient.", "The values without an axis are for grains of all orientations side by side.", "While one sign of carrier conducts, the coefficient depends on how the relaxation time changes with energy, and not on its length. The second set of values has scattering in proportion to the density of states, which in doped crystals missed measurements by more, nearly always falling short, and sometimes had the wrong sign.", "The highest power factor is sought among the dopings of 10¹⁷ to 10²¹ per cm³ that give the coefficient the carriers' own sign, and leave the Fermi level within 0.5 eV of the gap.", "Doping only moves the Fermi level in the static crystal's bands, which is crude at 10²¹ per cm³. Phonon drag and polarons are left out, and whether the crystal can be so doped or so heated isn't calculated.", "The remaining notes are on the crystal's structure and ground state.", "The gap in r²SCAN+rVV10 is typically 20 to 30% too narrow, by our tests."], "structure": {"cell": {"a": 5.67, "b": 9.736, "c": 5.747}, "sites": [["Si", "4a", 0, 0, 0], ["Se", "4b", 0.25, 0.1278, 0.2209], ["S", "4b", 0.25, 0.6118, 0.2947]], "relaxed_in": "r²SCAN+rVV10", "starting_structure": "a calculated one from the Open Quantum Materials Database"}, "values": {"net_doping_per_cm3": [1e+18, 1e+19, 1e+20, 1e+21], "seebeck_coefficient_microvolt_per_K": {"300 K": [646, 448, 253, 77], "600 K": [715, 517, 319, 127], "900 K": [749, 551, 352, 155]}, "seebeck_coefficient_with_scattering_by_density_of_states_microvolt_per_K": {"300 K": [605, 408, 221, 69], "600 K": [692, 494, 298, 111], "900 K": [728, 530, 332, 136]}, "seebeck_coefficient_by_axis_microvolt_per_K": {"a": {"300 K": [652, 454, 258, 80], "600 K": [721, 522, 324, 132], "900 K": [755, 556, 358, 161]}, "b": {"300 K": [609, 412, 219, 73], "600 K": [701, 503, 307, 134], "900 K": [752, 554, 356, 170]}, "c": {"300 K": [644, 446, 251, 75], "600 K": [710, 512, 314, 120], "900 K": [741, 543, 344, 145]}}, "conductivity_over_relaxation_time_1e18_per_ohm_m_s": {"300 K": [0.015, 0.15, 1.5, 14], "600 K": [0.014, 0.14, 1.4, 13], "900 K": [0.013, 0.13, 1.3, 12]}, "conductivity_over_relaxation_time_by_axis_1e18_per_ohm_m_s": {"a": {"300 K": [0.023, 0.23, 2.3, 22], "600 K": [0.022, 0.22, 2.2, 21], "900 K": [0.021, 0.21, 2.1, 20]}, "b": {"300 K": [0.0028, 0.027, 0.25, 1.7], "600 K": [0.0021, 0.02, 0.2, 1.7], "900 K": [0.0018, 0.018, 0.18, 1.7]}, "c": {"300 K": [0.02, 0.2, 1.9, 18], "600 K": [0.018, 0.18, 1.8, 16], "900 K": [0.016, 0.16, 1.6, 14]}}, "fermi_level_below_the_valence_band_top_eV": {"300 K": [-0.13, -0.07, -0.01, 0.1], "600 K": [-0.31, -0.19, -0.07, 0.09], "900 K": [-0.51, -0.33, -0.15, 0.06]}, "conductivity_mass_in_electron_masses": {"300 K": [1.9, 1.9, 1.9, 2.1], "600 K": [2.0, 2.0, 2.0, 2.2], "900 K": [2.2, 2.2, 2.2, 2.4]}, "seebeck_mass_in_electron_masses": {"300 K": [3.3, 3.3, 3.2, 2.7], "600 K": [2.8, 2.8, 2.8, 2.4], "900 K": [2.4, 2.4, 2.4, 2.1]}, "highest_power_factor_over_relaxation_time_1e10_W_per_m_K2_s": {"300 K": 12, "600 K": 23, "900 K": 29}, "doping_at_that_power_factor_per_cm3": {"300 K": 3e+20, "600 K": 6e+20, "900 K": 7e+20}, "seebeck_coefficient_at_that_power_factor_microvolt_per_K": {"300 K": 160, "600 K": 170, "900 K": 181}, "gap_of_these_bands_eV": 2.56}, "ground_state": {"method": "r²SCAN+rVV10", "program": "dft", "energy_above_hull_meV_per_atom": 18, "magnetic_order": "none"}, "notes_on_the_results": {"notes": ["The bands have a gap of 2.56 eV, against a gap of 2.57 eV without spin–orbit coupling.", "Within 0.3 eV of their top, the valence bands have maxima at a point near k = (0, 0.01, 0.57) (2 valleys). Here k is in the reciprocal axes of the conventional cell. Valleys with a barrier of under 15 meV between them count as one."]}, "run_times": {"this_property": ["r²SCAN single point, 2 runs (6 atoms): 6 s (72 k-points) and 9 s (245 k-points) on 4 vCPUs (AMD EPYC).", "r²SCAN single point with band energies, 2 runs (6 atoms, 72 k-points): 7 s (bands at 11 k-points) and 11 s (bands at 78 k-points) on 4 vCPUs (AMD EPYC).", "r²SCAN+SOC single point with band energies, 3 runs (6 atoms, 72 k-points): from 9 s (bands at 31 k-points) to 21 s (bands at 147 k-points) on 16 vCPUs (AMD EPYC), summing to 42 s.", "BoltzTraP2, band interpolation and Boltzmann transport (6 atoms, 10 bands, 186 irreducible k-points): 5 s on 4 vCPUs (AMD EPYC).", "BoltzTraP2, band interpolation and search for valleys (6 atoms, 10 bands, 186 irreducible k-points): 3 s on 4 vCPUs (AMD EPYC).", "Together these used 14 vCPU-minutes."]}}